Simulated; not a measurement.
{"formula": "NaSr2IO6", "space_group": "P2_1/c", "property": "refractive index and optical absorption", "method": {"name": "r²SCAN by independent particles, moved to HSE06's gap, without excitons, local fields, phonons or spin–orbit coupling", "program": "dft", "known_error": "In our tests on 54 crystals with direct gaps over 1.2 eV, it missed the refractive index measured below the gap by 3% on average, while Abbe numbers were about a quarter too high, and absorption near the edge was often only half the measured."}, "notes": ["If p, d or f levels of I form a band edge, spin–orbit coupling mixes them, which can brighten a weak or forbidden transition, though not one that parity forbids, and can shrink the spread between polarisations.", "The remaining notes are on the crystal's structure and ground state.", "The gap in r²SCAN is typically 20 to 30% too narrow, by our tests."], "structure": {"cell": {"a": 5.753, "b": 5.814, "c": 9.958, "beta": 125.25}, "sites": [["Na", "2a", 0, 0, 0], ["Sr", "4e", 0.2567, 0.0376, 0.7492], ["I", "2d", 0.5, 0, 0.5], ["O", "4e", 0.203, 0.0211, 0.2752], ["O", "4e", 0.274, 0.6891, 0.0348], ["O", "4e", 0.3568, 0.2386, 0.0413]], "relaxed_in": "r²SCAN", "starting_structure": "a calculated one from the Materials Project"}, "values": {"refractive_index_at_long_wavelengths": 1.78, "electronic_permittivity": 3.18, "refractive_index_at_589_nm": 1.8, "birefringence_at_long_wavelengths": 0.009, "birefringence_at_589_nm": 0.01, "abbe_number": 50, "onset_of_direct_absorption_at_1_per_μm_eV": 5.19, "onset_above_band_gap_eV": 0.46, "onset_of_direct_absorption_at_10_per_μm_eV": 5.77, "direct_absorption_at_589_nm_per_μm": 0, "efficiency_of_an_ideal_solar_cell_0.5_μm_thick_by_direct_absorption_percent": 0.0}, "ground_state": {"method": "r²SCAN", "program": "dft", "energy_above_hull_meV_per_atom": 0, "magnetic_order": "none"}, "notes_on_the_results": {"notes": ["Every transition is moved up by 1.15 eV, which makes the least direct gap 4.84 eV, as in HSE06. The band gap in HSE06 is 4.73 eV, and without phonons nothing is absorbed between the two.", "The transition across r²SCAN's least direct gap, at Γ, is forbidden or nearly so: its Kane energy 2|p|²/m is under 0.01 eV. The first transition at that point whose mean Kane energy is 1 eV or more lies 0.70 eV higher.", "Direct absorption that is under 1 per μm, but can still matter in a thick piece, begins at the least direct gap of 4.84 eV.", "Some polarisation reaches 1 per μm at 5.13 eV, and at 5.28 eV all of them do, a spread of 0.15 eV. The first polarisation lies at 20° from a and the last along b, 90° apart.", "Up to 12 eV, the mean ε₂, smoothed, has peaks of 2.0 at 6.8 eV and 8.2 at 11.2 eV.", "The onsets share the error of HSE06's gap. In our tests on crystals other than halides to which it gave 4 to 6 eV, HSE06 missed 14 measured band gaps by 0.4 eV on average, nearly always too narrow, and 28 edges of absorption by as much, either way.", "The remaining notes are on the crystal's structure and ground state.", "An estimate puts this formula's other structure higher. It rests on a stored DFT result in the DFT code's r²SCAN+rVV10, shifted by a fit to the scale of the DFT code's r²SCAN. Only the shift depends on a structure that a learned potential relaxed."]}, "run_times": {"this_property": ["HSE06 single point with band energies (20 atoms, 24 k-points, bands at 4 k-points): 23 s on 16 vCPUs (AMD EPYC).", "r²SCAN single point with independent-particle optics, 2 runs (20 atoms, 72 k-points): 30 s (1 k-point for the optics, 55 empty bands) and 7.6 min (79 empty bands) on 4 vCPUs (AMD EPYC).", "Together these used 38 vCPU-minutes."]}}